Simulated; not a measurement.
{"material": "amorphous SiO₂/largely crystalline HfO₂ with an oxide layer of 50% Gd and 50% Sm, at 3.6×10¹⁴ cations/cm²", "family": "thinner and thicker dipole layers between amorphous silica and largely crystalline hafnia", "design": {"dopant": "Sm", "codopant": "Gd", "share": 50, "cations": 4}, "added_cations_1e14_per_cm2": {"Gd": 1.81, "Sm": 1.81}, "method": "Learned potentials made this structure. NEP89 quenched the two films, and PET-MAD relaxed them, and then, with every mass set to 25 u, melted the middle of the stack at 5000 K, held it at 3200 K for 4.5 ps, cooled it to 1400 K in 9 ps and then to 100 K, and relaxed it. r²SCAN in VASP at 420 eV (PAW, Γ point, dipole correction) then relaxed it for up to 12 steps, towards 0.12 eV/Å. Atoms tagged 0 stayed where the potentials put them, and those tagged 2 moved as one body. A threshold shift is the vacuum step of a blank, which is the same stack with a layer of HfO₂, less this stack's. The learned potential is poor for open 4f shells, so it melted Y in place of Gd, and only the DFT relaxation tells the two apart. There Gd is trivalent, with its 4f electrons held in the core, so their levels are left out of the gap. The learned potential is poor for open 4f shells, so it melted Y in place of Sm, and only the DFT relaxation tells the two apart. There Sm is trivalent, with its 4f electrons held in the core, so their levels are left out of the gap. Our DFT code has no PAW file of Eu, Gd or Yb with 4f in the core, so VASP calculated these cells. The undoped ones are our DFT code's. The blank's layer has as many cations as this one. What HSE06 adds to the blank is taken from a blank with eight. No cell was tested for whether bonds still join the silica to the hafnia.", "check_against_measurements": "At this dose the method failed its check. With La, Al and Y, mean shifts from the blank were 0.165 V off, where predicting no shift gives 0.166, though the three came out in the measured order. From the stack with no layer, which wasn't the check's zero, they were 0.05 V off. The measured values were interpolated or scaled from other doses, and the other elements and quantities are unchecked at this one. Measured with Gd alone, in other stacks: about −0.35 V from a cap of unknown dose, though +0.11 V without the gate's silicon overlayer (Caraveo-Frescas et al., Applied Physics Letters, 2012). No measured shift was compared for Sm.", "limits": "There is no silicon channel, gate metal or fixed charge, and the layer was put at the interface by hand. The potentials have no explicit long-range electrostatics. PET-MAD's energies favour large dipoles more than r²SCAN's do, so it probably exaggerates differences between layers. The slab's free faces can set its gap. The melt's height is fixed by an assumed volume for each oxide, which the added thickness mostly repeats.", "note": "This is one small glass. Its step scatters from glass to glass by 0.6 to 1.2 V, depending on the layer, so only the mean of many is a prediction. A state's shares are of its weight inside VASP's PAW spheres, and another division would give other shares.", "caution": "Some of these results are doubtful; see the notes after them.", "zero_of_the_shifts": "The blank only adds HfO₂ to HfO₂, which should shift nothing, yet its vacuum step lies 0.21 ± 0.05 V from that of the stack with no layer, for an unknown cause. So the zero of these shifts is unsure by about that much, and those from the blank were mostly more negative than the measured ones.", "threshold_shift_of_all_cells_V": {"mean": -0.301, "standard_error": 0.076, "cells": 128, "mean_from_the_stack_with_no_layer": -0.088}, "r2SCAN": {"vacuum_step_hafnia_less_silica_eV": -1.625, "slab_gap_eV": 3.845, "highest_filled_state_shares": {"O": 0.97, "Si": 0.01, "Hf": 0.0, "Gd": 0.02, "Sm": 0.0}, "lowest_empty_state_shares": {"O": 0.16, "Si": 0.0, "Hf": 0.77, "Gd": 0.0, "Sm": 0.06}, "threshold_shift_V": -0.107, "largest_force_left_eV_per_angstrom": 0.432, "dopants": {"Gd": {"effective_coordination_number": 5.46, "oxygen_bond_angstrom": 2.319, "share_of_its_oxygens_on_Si": 0.38, "share_of_its_oxygens_on_Hf": 0.69}, "Sm": {"effective_coordination_number": 6.55, "oxygen_bond_angstrom": 2.329, "share_of_its_oxygens_on_Si": 0.36, "share_of_its_oxygens_on_Hf": 0.86}}, "Si_O_Si_bridges": 43, "oxygens_on_one_Si": 10, "O_O_bonds": 0}, "structure_from_the_learned_potentials": {"cell_angstrom": [10.5, 10.5, 28.0], "elements": "O O O O Si O O Si Si Si O O Si O O O O Si Si O O O O O Si Si O Si O O O O O Si Si Si O Si Si Si Si O O O O O O Si O O O O O O O O O O Si Si Si O O Si O O Si O O O Si O O O O O Hf O O Hf O O O O Hf O O O O O O O Hf O Hf O Hf O O Hf O O Hf Hf Hf Hf O Hf Hf O O Hf O O Hf O O O O O O Hf Hf O Hf O O O O O Hf Hf Hf O O Hf O Hf O O Hf O O O Gd O O O O Gd O O Sm Sm", "tags": "1011010000011000100100010110010101111111100011011001010111101110100100012111122221221221111122111222111211122112121221212111211212122222122112221111111111", "positions_angstrom": [[2.447, 7.802, 10.013], [8.428, 9.501, 7.62], [1.11, 2.574, 9.928], [2.09, 5.365, 13.142], [6.46, 1.243, 6.143], [8.569, 8.689, 12.364], [7.334, 5.438, 5.86], [0.918, 10.482, 6.657], [5.293, 10.36, 8.388], [8.407, 6.592, 6.318], [3.147, 2.494, 6.226], [10.02, 6.106, 13.169], [7.264, 8.242, 11.499], [2.041, 4.934, 6.196], [6.105, 4.55, 8.11], [6.341, 0.931, 7.736], [5.216, 10.358, 9.959], [0.314, 2.493, 8.47], [7.405, 8.448, 8.315], [1.158, 10.16, 10.533], [0.814, 1.424, 7.38], [8.409, 8.034, 5.488], [5.873, 8.886, 7.926], [4.832, 5.417, 10.17], [0.693, 5.272, 7.064], [4.98, 10.252, 11.544], [5.181, 1.236, 12.125], [3.574, 0.929, 6.271], [9.287, 2.164, 8.863], [5.315, 2.93, 10.152], [3.861, 0.274, 7.747], [3.504, 9.733, 11.792], [2.281, 0.068, 5.759], [0.262, 9.523, 9.387], [3.547, 5.432, 13.876], [0.693, 5.373, 12.34], [8.405, 2.218, 16.598], [1.108, 6.947, 9.694], [8.879, 1.25, 10.142], [9.35, 5.932, 14.619], [2.81, 8.28, 11.552], [7.872, 6.982, 7.811], [10.147, 10.115, 5.709], [5.003, 0.852, 5.473], [6.163, 9.299, 12.172], [10.355, 7.976, 9.711], [0.218, 3.897, 7.729], [6.184, 2.286, 11.39], [1.586, 1.858, 12.704], [9.927, 5.966, 6.293], [1.153, 6.205, 8.292], [6.615, 6.753, 11.751], [7.592, 0.254, 5.483], [3.929, 6.79, 14.642], [3.555, 4.084, 8.237], [7.372, 1.468, 10.612], [4.054, 7.293, 11.87], [4.746, 5.071, 12.808], [0.654, 2.455, 11.52], [6.264, 4.364, 6.478], [5.102, 6.113, 11.604], [9.315, 10.265, 9.726], [0.868, 5.86, 10.838], [4.898, 4.13, 9.15], [9.787, 1.523, 11.504], [6.743, 2.852, 6.028], [3.355, 4.049, 6.611], [0.161, 3.862, 12.135], [0.94, 9.397, 7.861], [4.732, 4.597, 5.923], [8.635, 9.6, 6.01], [7.426, 8.435, 9.923], [4.583, 9.367, 20.711], [9.85, 10.354, 14.581], [3.464, 9.222, 16.823], [5.68, 5.786, 16.666], [2.247, 2.381, 14.624], [7.352, 0.621, 22.471], [2.054, 9.365, 20.505], [0.812, 2.368, 22.094], [7.351, 7.623, 22.483], [8.38, 5.857, 17.261], [7.351, 4.116, 22.477], [4.908, 4.121, 22.52], [2.208, 9.371, 18.327], [4.908, 7.615, 22.522], [4.587, 2.37, 20.706], [5.988, 7.823, 18.154], [8.473, 0.655, 18.907], [8.519, 3.88, 18.864], [0.876, 4.118, 18.189], [3.118, 0.632, 18.915], [6.056, 2.368, 22.1], [9.83, 9.367, 20.714], [4.394, 4.165, 16.952], [3.17, 5.863, 16.943], [7.238, 2.324, 18.412], [4.91, 0.62, 22.522], [7.303, 5.876, 20.522], [6.055, 9.367, 22.103], [8.548, 4.493, 14.79], [3.138, 7.601, 18.948], [7.186, 2.846, 14.573], [0.806, 5.868, 22.096], [2.006, 2.324, 18.346], [9.836, 0.719, 16.35], [3.287, 0.845, 14.646], [3.468, 7.618, 20.991], [6.051, 5.869, 22.103], [0.784, 7.672, 17.881], [3.436, 4.101, 14.85], [8.716, 7.619, 21.004], [3.176, 2.43, 16.775], [7.301, 9.369, 20.518], [6.811, 5.902, 18.386], [4.585, 5.87, 20.703], [10.164, 4.122, 22.524], [6.802, 3.133, 12.617], [2.105, 7.621, 22.469], [6.093, 0.605, 17.894], [9.832, 5.871, 20.71], [1.934, 5.935, 18.406], [7.229, 9.472, 18.409], [0.533, 2.328, 15.781], [3.471, 4.119, 20.988], [0.824, 0.422, 17.706], [8.596, 9.43, 16.781], [2.058, 2.37, 20.505], [3.29, 4.056, 18.838], [2.105, 4.115, 22.462], [4.62, 7.56, 16.356], [3.473, 0.618, 20.988], [8.719, 4.12, 21.003], [10.165, 0.619, 22.523], [9.834, 2.372, 20.71], [0.81, 9.365, 22.095], [8.522, 7.776, 18.861], [8.722, 0.619, 21.0], [2.105, 0.616, 22.459], [5.828, 8.954, 15.544], [9.454, 7.513, 17.018], [2.055, 5.874, 20.509], [10.162, 7.616, 22.527], [7.307, 2.374, 20.516], [4.94, 0.517, 15.93], [5.935, 3.956, 18.384], [1.54, 8.208, 12.525], [8.597, 7.331, 15.023], [6.984, 0.893, 14.63], [0.15, 9.796, 12.448], [5.709, 2.937, 15.828], [10.47, 5.928, 15.848], [7.691, 9.321, 14.41], [9.656, 4.073, 16.898]]}, "structure_after_r2SCAN": {"cell_angstrom": [10.5, 10.5, 28.0], "elements": "O O O O Si O O Si Si Si O O Si O O O O Si Si O O O O O Si Si O Si O O O O O Si Si Si O Si Si Si Si O O O O O O Si O O O O O O O O O O Si Si Si O O Si O O Si O O O Si O O O O O Hf O O Hf O O O O Hf O O O O O O O Hf O Hf O Hf O O Hf O O Hf Hf Hf Hf O Hf Hf O O Hf O O Hf O O O O O O Hf Hf O Hf O O O O O Hf Hf Hf O O Hf O Hf O O Hf O O O Gd O O O O Gd O O Sm Sm", "tags": "1011010000011000100100010110010101111111100011011001010111101110100100012111122221221221111122111222111211122112121221212111211212122222122112221111111111", "positions_angstrom": [[2.499, 7.7, 10.05], [8.428, 9.501, 7.62], [1.131, 2.474, 9.916], [2.164, 5.389, 13.13], [6.46, 1.243, 6.143], [8.594, 8.527, 12.302], [7.334, 5.438, 5.86], [0.918, 10.482, 6.657], [5.293, 10.36, 8.388], [8.407, 6.592, 6.318], [3.147, 2.494, 6.226], [10.003, 5.824, 13.002], [7.274, 8.134, 11.46], [2.041, 4.934, 6.196], [6.105, 4.55, 8.11], [6.341, 0.931, 7.736], [5.185, 10.295, 9.95], [0.314, 2.493, 8.47], [7.405, 8.448, 8.315], [1.173, 10.166, 10.525], [0.814, 1.424, 7.38], [8.409, 8.034, 5.488], [5.873, 8.886, 7.926], [4.833, 5.408, 10.16], [0.693, 5.272, 7.064], [4.97, 10.16, 11.529], [5.137, 1.157, 12.078], [3.574, 0.929, 6.271], [9.287, 2.164, 8.863], [5.288, 2.906, 10.134], [3.861, 0.274, 7.747], [3.513, 9.611, 11.804], [2.281, 0.068, 5.759], [0.284, 9.503, 9.387], [3.597, 5.188, 13.851], [0.818, 5.224, 12.287], [8.318, 1.796, 16.359], [1.136, 6.889, 9.717], [8.846, 1.211, 10.096], [9.309, 5.533, 14.416], [2.848, 8.15, 11.597], [7.872, 6.982, 7.811], [10.147, 10.115, 5.709], [5.003, 0.852, 5.473], [6.161, 9.19, 12.131], [10.414, 7.955, 9.768], [0.218, 3.897, 7.729], [6.15, 2.186, 11.325], [1.441, 1.437, 12.699], [9.927, 5.966, 6.293], [1.153, 6.205, 8.292], [6.64, 6.649, 11.759], [7.592, 0.254, 5.483], [4.048, 6.485, 14.693], [3.555, 4.084, 8.237], [7.317, 1.367, 10.519], [4.096, 7.187, 11.95], [4.788, 4.888, 12.757], [0.687, 2.229, 11.49], [6.264, 4.364, 6.478], [5.128, 6.01, 11.625], [9.33, 10.234, 9.702], [0.916, 5.713, 10.78], [4.898, 4.13, 9.15], [9.701, 1.524, 11.473], [6.743, 2.852, 6.028], [3.355, 4.049, 6.611], [0.514, 3.649, 12.211], [0.94, 9.397, 7.861], [4.732, 4.597, 5.923], [8.635, 9.6, 6.01], [7.422, 8.385, 9.908], [4.568, 8.874, 20.421], [9.735, 10.125, 14.583], [3.368, 8.822, 16.592], [5.616, 5.335, 16.579], [2.231, 1.997, 14.562], [7.337, 0.128, 22.18], [2.039, 8.872, 20.215], [0.797, 1.874, 21.803], [7.337, 7.13, 22.192], [8.346, 5.432, 17.02], [7.337, 3.623, 22.187], [4.894, 3.628, 22.229], [2.133, 8.922, 18.101], [4.893, 7.122, 22.232], [4.572, 1.876, 20.416], [5.939, 7.243, 18.192], [8.513, 0.207, 18.537], [8.447, 3.454, 18.631], [0.882, 3.682, 18.059], [3.099, 0.164, 18.635], [6.042, 1.875, 21.809], [9.815, 8.874, 20.424], [4.371, 3.735, 16.806], [3.099, 5.374, 16.74], [7.156, 1.857, 18.171], [4.895, 0.127, 22.232], [7.288, 5.383, 20.232], [6.04, 8.874, 21.813], [8.568, 4.064, 14.558], [3.191, 7.124, 18.602], [7.134, 2.438, 14.477], [0.792, 5.375, 21.805], [1.957, 1.835, 18.06], [9.698, 0.262, 16.437], [3.242, 0.47, 14.423], [3.454, 7.124, 20.7], [6.036, 5.375, 21.813], [0.762, 7.201, 17.695], [3.394, 3.746, 14.669], [8.701, 7.126, 20.714], [3.222, 1.964, 16.557], [7.287, 8.876, 20.228], [6.822, 5.361, 18.196], [4.571, 5.376, 20.413], [10.149, 3.628, 22.234], [6.822, 2.946, 12.579], [2.09, 7.128, 22.179], [6.041, 0.193, 17.837], [9.817, 5.378, 20.42], [1.851, 5.474, 18.172], [7.085, 8.93, 18.069], [0.642, 1.85, 15.946], [3.457, 3.626, 20.697], [0.769, -0.107, 17.637], [8.613, 8.954, 16.61], [2.044, 1.877, 20.215], [3.275, 3.549, 18.594], [2.09, 3.622, 22.172], [4.51, 7.111, 16.533], [3.459, 0.125, 20.698], [8.705, 3.627, 20.712], [10.15, 0.126, 22.232], [9.82, 1.878, 20.42], [0.795, 8.872, 21.804], [8.496, 7.321, 18.612], [8.707, 0.126, 20.709], [2.09, 0.122, 22.168], [5.924, 8.575, 15.968], [9.433, 7.06, 16.814], [2.041, 5.381, 20.219], [10.148, 7.123, 22.236], [7.292, 1.88, 20.226], [4.8, 0.11, 15.87], [5.892, 3.473, 18.237], [1.551, 8.075, 12.53], [8.528, 6.888, 14.874], [6.777, 0.522, 14.515], [0.173, 9.689, 12.468], [5.693, 2.552, 15.744], [10.466, 5.538, 15.627], [7.626, 8.961, 14.372], [9.669, 3.628, 16.69]]}, "notes_on_the_results": {"known_limit": "Where our DFT code holds a lanthanide's 4f shell in the core, it uses pslibrary's PAW files with an added f projector. That projector was set by agreement with VASP, so a repeat in VASP isn't wholly independent. "}, "run_times": ["melt and quench of 2 cells with the learned potential PET-MAD, 64 runs (154 atoms): 2,703 to 4,880 s each on 4 vCPUs (AMD EPYC).", "r²SCAN relaxation in VASP, 128 runs (154 atoms): 825 to 3,685 s each on 16 vCPUs (AMD EPYC, Intel Xeon).", "HSE06 single point in VASP, 4 runs (154 atoms): 1,452 to 1,565 s each on 16 vCPUs (AMD EPYC)."]}